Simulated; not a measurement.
{"formula": "LaAuGe3", "space_group": "Cmcm", "property": "relaxed structure and formation energy", "method": {"name": "r²SCAN", "program": "our DFT code", "known_error": "On alloys and other crystals with few anions or none in our tests, it missed measured formation enthalpies by 0.05 eV per atom and volumes by 1.5% on average. Its competing phases and elements may have used any of our builds. Put on one zero, their energies agreed within 0.13 meV per atom in nine of ten, but about one magnetic run in fifty ended in another state."}, "notes": ["The values with spin–orbit coupling rest on a further run, with no atom moved. All the others leave it out. In our tests on six compounds, our DFT code and VASP differed by 0.01 eV per atom on average in the coupling's effect on the formation energy.", "The hull is built from a list of measured and predicted phases of these elements, in the same method. Most of those were relaxed by a learned potential and then loosely by DFT, which in a few left the potential's cell as it was.", "In our tests the cohesive energies of 22 transition metals missed by 0.4 eV per atom on average, and a compound carries its elements' errors in proportion.", "The states at the Fermi level are averaged over about 0.1 eV.", "A label such as Ge1 counts that element's sites, in the structure's order.", "The formation energy is relative to double hcp La, fcc Au and diamond Ge.", "Our list of phases has no other structure of this formula, so none was compared."], "values": {"formation_energy_eV_per_atom": -0.467, "energy_above_hull_meV_per_atom": 119, "cohesive_energy_eV_per_atom": 4.27, "band_gap_eV": 0.0, "states_at_fermi_level_per_eV_per_atom": 0.37, "unenhanced_sommerfeld_coefficient_mJ_per_K2_per_mol_of_atoms": 0.88, "density_g_per_cm3": 8.6, "volume_Å3_per_atom": 21.38, "magnetic_order": "none", "formation_energy_with_spin_orbit_eV_per_atom": -0.48, "band_gap_with_spin_orbit_eV": 0.0, "states_at_fermi_level_with_spin_orbit_per_eV_per_atom": 0.37, "dimensions_of_bonding": 3, "is_polar": false, "nearest_neighbours_Å": {"Au–Ge": 2.51, "Ge–Ge": 2.62, "La–Ge": 3.36}, "neighbours": {"La": "13 Ge at 3.36 to 3.62 Å and 5 Au (2 at 3.53, 2 at 3.54 and 1 at 3.67 Å)", "Au": "5 Ge (1 at 2.51 and 4 at 2.63 Å) and 5 La (2 at 3.53, 2 at 3.54 and 1 at 3.67 Å)", "Ge1": "1 Au at 2.51 Å, 4 Ge at 2.62 Å and 5 La (1 at 3.42, 2 at 3.58 and 2 at 3.62 Å)", "Ge2": "2 Ge at 2.62 Å, 2 Au at 2.63 Å and 4 La (2 at 3.36 and 2 at 3.37 Å) [3 more Ge at 3.23 to 3.33 Å]"}, "lowest_mixture_of_other_formulas": [{"formula": "LaAuGe", "space_group": "P6_3mc", "share_of_atoms": 0.6, "formation_energy_eV_per_atom": -0.977, "structure_is_from": "the Materials Project"}, {"formula": "Ge", "share_of_atoms": 0.4}], "energy_above_that_mixture_meV_per_atom": 119}, "structure": {"cell": {"a": 6.693, "b": 9.594, "c": 6.661}, "sites": [["La", "4c", 0, 0.2471, 0.25], ["Au", "4c", 0, 0.6293, 0.25], ["Ge", "4c", 0, 0.8909, 0.25], ["Ge", "8e", 0.2587, 0, 0]], "relaxed_in": "r²SCAN", "before_relaxation": {"source": "a calculated one from the Alexandria database", "space_group": "P2_1/m", "cell": {"a": 5.962, "b": 6.115, "c": 6.057, "beta": 99.49}, "sites": [["La", "2e", 0.1892, 0.25, 0.1988], ["Au", "2e", 0.6525, 0.25, 0.9564], ["Ge", "2e", 0.9303, 0.25, 0.6632], ["Ge", "4f", 0.3051, 0.0141, 0.6894]]}}, "notes_on_the_results": {"notes": ["DFT reaches this structure both by itself and after a learned potential has taken the relaxation's first steps. No distortion of lower symmetry was looked for, except any that an order of spins or orbitals brings, so the crystal may be unstable against one.", "The crystal's relaxation began in space group P2_1/m with 10 atoms in the primitive cell, and ended within 0.03 Å of the higher symmetry of space group Cmcm.", "No lower state came from starting with parallel or opposed spins."]}, "run_times": {"relaxation_and_ground_state": ["The learned potential PET-MAD, first guess at the structure, which DFT may not use (10 atoms): 10 s on 4 vCPUs (AMD EPYC).", "Our DFT code, r²SCAN single point, 5 runs (10 atoms): from 10 s (144 k-points, light settings) to 34 s (48 k-points, spin-polarised) on 4 vCPUs, summing to 1.7 min.", "Our DFT code, r²SCAN single point, 8 runs (spin-polarised, light settings): from 6 s (10 atoms, 144 k-points) to 38 s (20 atoms, 80 k-points) on 16 vCPUs, summing to 2.5 min.", "Our DFT code, r²SCAN relaxation, 5 runs (10 atoms): from 4 s (72 k-points, 2 steps) to 38 s (420 k-points, 4 steps) on 16 vCPUs, summing to 1.9 min.", "Our DFT code, r²SCAN single point with band energies (10 atoms, 192 k-points, bands at 318 k-points): 32 s on 16 vCPUs (Intel Xeon).", "Our DFT code, r²SCAN single point with density of states (10 atoms, 90 k-points, 720-point k-mesh for the density of states): 6 s on 16 vCPUs (AMD EPYC).", "Our DFT code, r²SCAN+SOC single point with density of states (10 atoms, 90 k-points, 720-point k-mesh for the density of states): 69 s on 16 vCPUs (Intel Xeon).", "Together these used 1.8 vCPU-hours."]}}